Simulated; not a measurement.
{"title": "A matched pair for the selective deposition of HfO₂: Hf(NO₃)₄, with no inhibitor, on TiN(100) and on SiO₂", "precursor": "Hf(NO₃)₄ [tetrakis(nitrato)hafnium]", "series": ["Selective deposition: Hf(NO₃)₄ [tetrakis(nitrato)hafnium], with no inhibitor, on two surfaces. The first is each member in turn, and the second is amorphous SiO₂ with 4.1 OH per nm²", "Selective deposition: each precursor, with no inhibitor, on two surfaces. The first is bare TiN(100), and the second is amorphous SiO₂ with 4.1 OH per nm²"], "method": "Plane-wave PAW DFT, on periodic slabs. Learned potentials quenched any glass and proposed the poses and paths, and r²SCAN+rVV10 refined the lowest, so it gives the structures, bond lengths and charges. The other functionals' energies are single points on those structures, with hybrids only where the slab has a gap. A lower pose or path may exist, and only a few sorts of first reaction were searched.", "known_errors": "Such calculations failed our test of whether they predict a measured selectivity. A kinetic rule, which we fixed beforehand, turned their energies into a call of growth on one surface, on the other, or with no selectivity. It was right for 22 of 50 published cases (44%), where always saying “no selectivity” is right for 25. Of the 25 selective cases it got 6 and had 3 backwards, and it called 9 of the other 25 selective. Where all the functionals agreed it was right for 19 of 38. On 24 further cases it got 11, as does that same guess. This tests the slabs, the energies and that rule together, and says nothing of any one energy's accuracy. The simpler comparisons of rates that are given here weren't tested themselves, and neither they nor the methods' agreement should be read as a forecast of whether or where a film grows. Each surface is one small, ideal patch, which is taken to stay as it is. A rate is that of the most reactive site that was found, however scarce, so a face with few such sites can seem as reactive as one with many. Steps, grain boundaries, dirt, later reactions, the precursor's decomposition in the gas and the growth of nuclei are left out, so a ratio of first steps' rates isn't a film's selectivity. This method's transition states missed our check against measurements: r²SCAN+rVV10 put 18 of 19, mostly of small molecules on silicon and metals, lower against the gas than experiments do, and was off by 0.38 eV on average (76% of their mean size, or 3.7 decades in a rate at 250 °C), and rev-vdW-DF2 by 0.30 eV (59%). A second check judged r²SCAN+rVV10's mean errors by pass marks that we fixed beforehand. Its measurements are mostly of small molecules, and its desorptions mostly of weakly bound ones, near 200 K. The 55 free-energy barriers to desorption from metals were 22% off, mostly too high, which passes, but is no better than guessing one value for all (rev-vdW-DF2 was 30% off, mostly too low, and misses). Without Au and Ag r²SCAN+rVV10's error is 32%, which would miss. The 31 on bare oxides and graphite were 18% off, which passes (rev-vdW-DF2 was 29% off, and misses). The 20 prefactors of desorption were 1.5 decades off, mostly too high, which only just passes, but is no better than guessing one value for all. The 16 free-energy barriers to a first reaction on metals were 26% off, mostly too low, which misses (rev-vdW-DF2 was 26% off, mostly too low, and misses). The 14 free-energy barriers to a layer's decomposition on metals were 51% off, mostly too high, which misses, and is no better than guessing one value for all (rev-vdW-DF2 was 50% off, and misses). The worst was four times too high, in a perfect layer that left its fragments no free site, and 3 more layers gave no value. The 10 chances that a precursor reacts at a collision were 4.2 decades off, too high in 8, which misses, and is no better than guessing one value for all (rev-vdW-DF2 was 4.0 decades off, too high in 8, and misses). About half of those references are our estimates from the dose that saturates a face, whereas the calculation is for its best site. The 12 chances that H₂ or CH₄ reacts at a collision with a metal were 1.6 decades off, too high in 12, which passes (rev-vdW-DF2 was 1.0 decades off, too high in 10, and passes). The 43 full layers' densities were 27% off, which misses. On metals the outcome was right for 42 of 43 molecules that react on heating, and 18 of 27 that leave whole, which misses. Another 5 of its slowest cases hadn't ended. No rate was checked for a precursor of Mo, Ru or Hf, on a native oxide, or for any precursor on a layer. The SiO₂ slab isn't in its lowest form. The values here count from the slab as it was prepared, unless they say otherwise.", "definitions": "Energies are electronic ones, in eV, with no zero-point term. A binding energy, a top and a reaction energy count from the surface and the molecule apart, and are negative where they lie lower. A reaction's top is its highest saddle, or what stands in for one, and its products may lie higher still. Its barrier is that top above the whole molecule's bound state, as it's given. No barrier was searched between that state and the gas or a path's start, so the desorption barrier is taken as the binding's size. A reaction's values are those of the site where its path was followed, and its product may lie lower at another. A table of the fastest reaction's rates takes each method's own fastest at each temperature. A star marks what is bound to the surface, and ·H a molecule or ligand that has taken up a hydrogen.", "rates": {"about": "Rates are by transition-state theory, from each named method's energies on r²SCAN+rVV10's structures, with a value for each temperature. The spread is the range of the methods' logarithms. rev-vdW-DF2 and optB88-vdW are close kin, so their agreement shows little. Gases are ideal, with their translation, rigid rotation, symmetry number and spin. Calculated vibrations are r²SCAN+rVV10's harmonic ones, of the whole molecule and of the surface's light atoms that it engages. A small imaginary one counts as real, and any under 50 cm⁻¹ is raised to that. Every site is taken to cover 0.2 nm², to match the calculated one, to ignore its neighbours and to trap each molecule that strikes it while it's empty. Desorption follows from that by detailed balance. “At once” marks a constant over kT/h, about 10¹³ s⁻¹, where this theory fails and no spread is given. A reaction's rate is how fast an unreacted site is converted for good, if that were its only reaction. A product can fall back until its by-product leaves, or until a further step uses it up, which is assumed to take a second. Only the time that a site spends unreacted is counted, so a rate can exceed that step's. A reaction with no barrier, whose product lies below the bound molecule, is taken straight from the gas, with no wait as that molecule, so its rate is an upper limit. The rate includes the wait for a molecule, so it can't exceed the collisions, and methods that all reach that limit may still differ on the barrier. Tunnelling, other conformers and a weakly bound molecule's free gliding are left out, so the spread isn't the whole error. These are single steps on an ideal face, and not rates of growth.", "celsius": [150, 250, 350], "pressures_Pa": {"precursor": 10}}, "surfaces": {"TiN(100)": {"is": "bare TiN(100)", "work_function_eV": {"r²SCAN+rVV10": 2.79}}, "SiO₂": {"is": "amorphous SiO₂ with 4.1 OH per nm²", "note": "This is one patch of 1.5 nm² of one glass, whose sites differ from each other and from other patches'. It has strained small rings, and hollows about 5 Å deep.", "slab's_band_edges_from_the_vacuum_eV": {"r²SCAN+rVV10": {"highest_filled": -8.15, "lowest_empty": -1.93}, "HSE06-D3(BJ)": {"highest_filled": -9.09, "lowest_empty": -1.75}}}}, "precursor_on_the_clean_surfaces": {"TiN(100)": {"cell": "1.16 nm², 104 atoms before the gas, 3×3 k-points and 540 eV", "doubts": ["Some of these results are doubtful; see the notes after them."], "whole_molecule": {"held_by": "2 bonds between its N and the face's Ti, 8 bonds between its O and the face's Ti and 1 bond between its Hf and the face's N", "shortest_distances_Å": {"its N to the face's Ti": 2.02, "its O to the face's Ti": 2.11, "its Hf to the face's N": 2.42}, "its_most_stretched_bond": "Hf–O, by 48%", "bader_charge_of_the_bound_molecule_e": -2.54, "binding_energy_eV": {"r²SCAN+rVV10": -5.56, "rev-vdW-DF2": -4.58, "optB88-vdW": -5.11, "spread": "0.98 eV (18%)"}, "vibrations": "calculated", "desorption": {"log10_prefactor_per_second_at_250_C": 21.4, "log10_rate_constant_per_second": {"r²SCAN+rVV10": [-45.2, -32.4, -23.8], "rev-vdW-DF2": [-33.6, -23.0, -15.9], "optB88-vdW": [-39.8, -28.0, -20.1], "spread": [11.6, 9.4, 7.9]}}}, "fastest_reaction_by_r²SCAN+rVV10_at_250_C": {"equation": "Hf(NO₃)₄ → HfN₃O₉* + NO₃*, in which further bonds part too", "doubts": ["Some of these results are doubtful; see the notes after them."], "sort": "scission of its N–O bond", "bader_charge_of_the_gas's_atoms_at_its_end_e": -2.67, "reaction_energy_eV": {"r²SCAN+rVV10": -8.18, "rev-vdW-DF2": -7.07, "optB88-vdW": -7.69, "spread": "1.11 eV (14%)"}, "vibrations": "calculated", "notes_on_the_results": {"doubts": ["No barrier was found on the path to its product, so its rate is an upper limit.", "Bonds other than its own changed too, and the energies include that."]}}, "log10_rate_of_the_fastest_reaction_per_site_per_second": {"r²SCAN+rVV10": [4.1, 4.0, 4.0], "rev-vdW-DF2": [4.1, 4.0, 4.0], "optB88-vdW": [4.1, 4.0, 4.0], "spread": [0.0, 0.0, 0.0]}, "notes_on_the_results": {"doubts": ["The bound molecule has a bond far longer than in the gas (Hf–O, by 48%), so it's only loosely called whole. Its binding, and the barriers that count from it, are those of a molecule that has already opened or partly come apart.", "The search for poses also met a reacted state (Hf(NO₃)₄ → HfN₂O₉* + NO* + NO₂*) at about -11.2 eV in r²SCAN+rVV10, below the bound molecule and every product on the surface that is given. No path to it is given, so the molecule may be held more firmly than these values and rates suggest."]}}, "SiO₂": {"cell": "1.45 nm², 101 atoms before the gas, 1×1 k-points and 540 eV", "whole_molecule": {"held_by": "1 bond between its Hf and the face's O and 2 hydrogen bonds between its O and the face's H", "shortest_distances_Å": {"its Hf to the face's O": 2.3, "its O to the face's H": 1.88}, "its_most_stretched_bond": "Hf–O, by 8%", "bader_charge_of_the_bound_molecule_e": -0.08, "binding_energy_eV": {"r²SCAN+rVV10": -1.58, "rev-vdW-DF2": -1.32, "optB88-vdW": -1.7, "HSE06-D3(BJ)": -1.44, "ωB97M-V": -1.6, "spread": "0.38 eV (24%)"}, "vibrations": "calculated", "desorption": {"log10_prefactor_per_second_at_250_C": 20.7, "log10_rate_constant_per_second": {"r²SCAN+rVV10": [3.1, 6.4, 8.7], "rev-vdW-DF2": [6.2, 9.0, 10.8], "optB88-vdW": [1.6, 5.3, 7.7], "HSE06-D3(BJ)": [4.7, 7.8, 9.8], "ωB97M-V": [2.8, 6.3, 8.6], "spread": [4.6, 3.7, 3.1]}}}, "fastest_reaction_by_r²SCAN+rVV10_at_250_C": {"equation": "O–H* + Hf(NO₃)₄ → O–Hf(NO₃)₃* + HNO₃", "sort": "exchange of its NO₃ with the face's O–H", "lengths_at_its_top_Å": {"O–H, parting": 0.97, "H–O, forming": 2.13, "Hf–O, forming": 2.3}, "barrier_eV": {"r²SCAN+rVV10": 1.09, "rev-vdW-DF2": 1.07, "optB88-vdW": 1.18, "HSE06-D3(BJ)": 1.09, "ωB97M-V": 1.05, "spread": "0.13 eV (12%)"}, "top_eV": {"r²SCAN+rVV10": -0.49, "rev-vdW-DF2": -0.25, "optB88-vdW": -0.52, "HSE06-D3(BJ)": -0.35, "ωB97M-V": -0.55, "spread": "0.30 eV (61%)"}, "reaction_energy_with_the_by_product_in_the_gas_eV": {"r²SCAN+rVV10": -0.33, "rev-vdW-DF2": -0.19, "optB88-vdW": -0.35, "HSE06-D3(BJ)": -0.32, "ωB97M-V": -0.33, "spread": "0.16 eV (48%)"}, "the_same_with_the_product_settled_to_a_lower_form_which_the_rates_do_not_use_eV": {"r²SCAN+rVV10": -0.5, "rev-vdW-DF2": -0.39, "optB88-vdW": -0.57, "HSE06-D3(BJ)": -0.51, "ωB97M-V": -0.5, "spread": "0.18 eV (36%)"}, "desorption_barrier_of_the_by_product_eV": {"r²SCAN+rVV10": 0.69, "rev-vdW-DF2": 0.54, "optB88-vdW": 0.64, "HSE06-D3(BJ)": 0.54, "ωB97M-V": 0.65, "spread": "0.15 eV (22%)"}, "vibrations": "calculated", "log10_prefactor_per_second_at_250_C": 14.6}, "log10_rate_of_the_fastest_reaction_per_site_per_second": {"r²SCAN+rVV10": [1.3, 1.4, 0.9], "rev-vdW-DF2": [-0.6, -0.9, -1.2], "optB88-vdW": [0.1, 1.6, 1.0], "HSE06-D3(BJ)": [0.6, 0.1, -0.3], "ωB97M-V": [1.8, 2.0, 1.3], "spread": [2.4, 2.9, 2.5]}}}, "comparison": {"about": "These are calculated steps on ideal slabs, and no forecast of whether or where a film grows, even where the methods agree. A rule that we built on such steps called 22 of 50 published cases of selective deposition rightly (44%), where always saying “no selectivity” gets 25. What follows comes from the same states as the rates above. The precursor's uptake is how often an empty site gains it for at least a second. Where the bound molecule stays that long, every collision is assumed to count, less any that a calculated saddle before that state turns back. Otherwise it's the collisions times the chance of its likeliest reaction that leaves its central atom there. It has a range where a product can fall back or carry that atom off, or where the whole molecule, if it ignored its neighbours, would fill most sites but leaves within a second, as the further step that uses that state up takes a second or no time. Where r²SCAN+rVV10 has a by-product leave within that second, its calculated exit is the further step, and gives no range.", "log10_of_the_precursor's_uptake_on_TiN(100)_over_that_on_SiO₂": {"r²SCAN+rVV10": ["0.0 to 1.8", 2.6, 3.2], "rev-vdW-DF2": [4.7, 5.0, 5.2], "optB88-vdW": ["0.0 to 1.5", 2.4, 3.0], "spread": [4.7, 2.6, 2.2]}, "at_250_C": "By r²SCAN+rVV10, on TiN(100) the precursor binds by 5.6 eV and stays, and is assumed to be taken up at every collision, which is an upper limit, as any barrier on its way in is left out. On TiN(100) its bound state already has a bond far longer than in the gas, and so is partly reacted. On SiO₂ the precursor is taken up by reacting (O–H* + Hf(NO₃)₄ → O–Hf(NO₃)₃* + HNO₃), at about 10^1 s⁻¹. Its calculated uptake is at least tenfold faster on TiN(100) by all 3 methods. It's over 1 s⁻¹ on both by r²SCAN+rVV10 and optB88-vdW."}, "run_times": {"about": "Measured hours of all the calculations that this pair draws on, most of which other records share. A card is a GPU.", "programs": ["dft", "dft", "PET-MAD-S 1.6.0", "simple-dftd3 1.7"], "r²SCAN+rVV10": {"core_hours": 396.66, "card_hours": 0.17}, "rev-vdW-DF2": {"core_hours": 12.84}, "optB88-vdW": {"core_hours": 15.12}, "HSE06-D3(BJ)": {"core_hours": 1.03, "card_hours": 0.04}, "ωB97M-V": {"core_hours": 9.36, "card_hours": 0.1}, "searches, and other runs": {"core_hours": 130.38, "card_hours": 0.07}}}